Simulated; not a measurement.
{"formula": "HgB4O7", "space_group": "Pmn2_1", "property": "infrared spectrum", "method": {"name": "r²SCAN, from the harmonic vibrations at Γ and the Born charges", "program": "dft", "known_error": "In our tests of r²SCAN on 200 measured infrared and Raman lines of 41 crystals, half of the frequencies were within 1.6% and nine in ten within 7%, soft ones worst, but no intensity was compared with a measurement."}, "notes": ["By symmetry, the optical modes are 17A2, seen in Raman spectra alone; and 18A1 + 16B1 + 18B2, seen in both Raman and infrared spectra.", "Only a few kinds of bond are examined in naming a mode's motion, so it may also stretch others.", "The lines are at their harmonic, transverse frequencies. Stability away from Γ wasn't calculated. Intensities are areas, averaged over directions and for a mole of the formula as it's written. A relative one has the largest as 100, and is null where symmetry forbids the line. Brackets give the direction of the field that is absorbed. Only the main shares of the kinetic energy are given.", "The values leave out spin–orbit coupling.", "The remaining notes are on the crystal's structure and ground state.", "The measured crystal that matches it was made under high pressure, and may be only metastable at normal pressure.", "A real form can lie above another if it is made at high pressure or temperature. DFT can also misrank two forms, as r²SCAN puts rutile above anatase, and hcp Co above bcc.", "The gap in r²SCAN is typically 20 to 30% too narrow, by our tests."], "caution": "Some of these results are doubtful; see the notes after them.", "values": {"infrared_active_lines": 52, "strongest_line_cm-1": 1054, "its_intensity_km_per_mol": 1514, "total_intensity_km_per_mol": 12312, "highest_polar_longitudinal_frequency_cm-1": 1310, "lines": [{"frequency_cm-1": 57, "symmetry": "A1 (∥ c)", "relative_intensity": 0, "raman_active": true, "kinetic_energy": "Hg 99%"}, {"frequency_cm-1": 63, "symmetry": "B2 (∥ b)", "relative_intensity": 0, "raman_active": true, "kinetic_energy": "Hg 99%"}, {"frequency_cm-1": 91, "symmetry": "B2 (∥ b)", "relative_intensity": 8, "raman_active": true, "kinetic_energy": "Hg 43%, O 42%, B 15%"}, {"frequency_cm-1": 96, "symmetry": "A2", "relative_intensity": null, "raman_active": true, "kinetic_energy": "Hg 92%"}, {"frequency_cm-1": 100, "symmetry": "A1 (∥ c)", "relative_intensity": 7, "raman_active": true, "kinetic_energy": "Hg 43%, O 43%"}, {"frequency_cm-1": 101, "symmetry": "B1 (∥ a)", "relative_intensity": 5, "raman_active": true, "kinetic_energy": "O 54%, Hg 27%, B 19%"}, {"frequency_cm-1": 123, "symmetry": "B1 (∥ a)", "relative_intensity": 4, "raman_active": true, "kinetic_energy": "O 65%, B 19%, Hg 16%"}, {"frequency_cm-1": 133, "symmetry": "A2", "relative_intensity": null, "raman_active": true, "kinetic_energy": "O 70%, B 23%"}, {"frequency_cm-1": 226, "symmetry": "A2", "relative_intensity": null, "raman_active": true, "kinetic_energy": "O 91%"}, {"frequency_cm-1": 243, "symmetry": "B1 (∥ a)", "relative_intensity": 0, "raman_active": true, "kinetic_energy": "O 95%"}, {"frequency_cm-1": 256, "symmetry": "B2 (∥ b)", "relative_intensity": 0, "raman_active": true, "kinetic_energy": "O 96%"}, {"frequency_cm-1": 264, "symmetry": "A1 (∥ c)", "relative_intensity": 0, "raman_active": true, "kinetic_energy": "O 93%"}, {"frequency_cm-1": 286, "symmetry": "B2 (∥ b)", "relative_intensity": 0, "raman_active": true, "kinetic_energy": "O 82%, B 18%"}, {"frequency_cm-1": 292, "symmetry": "A1 (∥ c)", "relative_intensity": 0, "raman_active": true, "kinetic_energy": "O 85%"}, {"frequency_cm-1": 301, "symmetry": "B2 (∥ b)", "relative_intensity": 0, "raman_active": true, "kinetic_energy": "O 79%, B 20%"}, {"frequency_cm-1": 313, "symmetry": "A2", "relative_intensity": null, "raman_active": true, "kinetic_energy": "O 90%"}, {"frequency_cm-1": 357, "symmetry": "A1 (∥ c)", "relative_intensity": 1, "raman_active": true, "kinetic_energy": "O 91%"}, {"frequency_cm-1": 409, "symmetry": "A2", "relative_intensity": null, "raman_active": true, "kinetic_energy": "O 90%"}, {"frequency_cm-1": 444, "symmetry": "A1 (∥ c)", "relative_intensity": 0, "raman_active": true, "kinetic_energy": "O 97%"}, {"frequency_cm-1": 448, "symmetry": "B1 (∥ a)", "relative_intensity": 0, "raman_active": true, "kinetic_energy": "O 79%, B 21%"}, {"frequency_cm-1": 459, "symmetry": "B2 (∥ b)", "relative_intensity": 0, "raman_active": true, "kinetic_energy": "O 87%"}, {"frequency_cm-1": 489, "symmetry": "A1 (∥ c)", "relative_intensity": 0, "raman_active": true, "kinetic_energy": "O 86%"}, {"frequency_cm-1": 491, "symmetry": "A2", "relative_intensity": null, "raman_active": true, "kinetic_energy": "O 62%, B 38%"}, {"frequency_cm-1": 499, "symmetry": "B1 (∥ a)", "relative_intensity": 0, "raman_active": true, "kinetic_energy": "O 94%"}, {"frequency_cm-1": 505, "symmetry": "B2 (∥ b)", "relative_intensity": 3, "raman_active": true, "kinetic_energy": "O 95%"}, {"frequency_cm-1": 530, "symmetry": "A2", "relative_intensity": null, "raman_active": true, "kinetic_energy": "O 70%, B 30%"}, {"frequency_cm-1": 555, "symmetry": "B2 (∥ b)", "relative_intensity": 3, "raman_active": true, "kinetic_energy": "O 95%"}, {"frequency_cm-1": 572, "symmetry": "A1 (∥ c)", "relative_intensity": 0, "raman_active": true, "kinetic_energy": "O 76%, B 24%"}, {"frequency_cm-1": 593, "symmetry": "B1 (∥ a)", "relative_intensity": 0, "raman_active": true, "kinetic_energy": "O 90%"}, {"frequency_cm-1": 611, "symmetry": "A2", "relative_intensity": null, "raman_active": true, "kinetic_energy": "O 67%, B 33%"}, {"frequency_cm-1": 619, "symmetry": "B2 (∥ b)", "relative_intensity": 6, "raman_active": true, "kinetic_energy": "O 89%"}, {"frequency_cm-1": 631, "symmetry": "A1 (∥ c)", "relative_intensity": 2, "raman_active": true, "kinetic_energy": "O 82%, B 18%"}, {"frequency_cm-1": 644, "symmetry": "B1 (∥ a)", "relative_intensity": 14, "raman_active": true, "kinetic_energy": "B 64%, O 36%"}, {"frequency_cm-1": 655, "symmetry": "A1 (∥ c)", "relative_intensity": 12, "raman_active": true, "kinetic_energy": "O 58%, B 42%"}, {"frequency_cm-1": 662, "symmetry": "B1 (∥ a)", "relative_intensity": 3, "raman_active": true, "kinetic_energy": "O 63%, B 37%"}, {"frequency_cm-1": 664, "symmetry": "A2", "relative_intensity": null, "raman_active": true, "kinetic_energy": "B 59%, O 41%"}, {"frequency_cm-1": 731, "symmetry": "A1 (∥ c)", "relative_intensity": 2, "raman_active": true, "kinetic_energy": "B 63%, O 37%", "motion": "stretches B–O"}, {"frequency_cm-1": 739, "symmetry": "A2", "relative_intensity": null, "raman_active": true, "kinetic_energy": "O 67%, B 33%"}, {"frequency_cm-1": 739, "symmetry": "B2 (∥ b)", "relative_intensity": 24, "raman_active": true, "kinetic_energy": "B 55%, O 45%"}, {"frequency_cm-1": 772, "symmetry": "A2", "relative_intensity": null, "raman_active": true, "kinetic_energy": "O 56%, B 44%", "motion": "stretches B–O"}, {"frequency_cm-1": 773, "symmetry": "A1 (∥ c)", "relative_intensity": 97, "raman_active": true, "kinetic_energy": "O 57%, B 43%", "motion": "stretches B–O"}, {"frequency_cm-1": 801, "symmetry": "B1 (∥ a)", "relative_intensity": 2, "raman_active": true, "kinetic_energy": "O 73%, B 27%"}, {"frequency_cm-1": 808, "symmetry": "B2 (∥ b)", "relative_intensity": 46, "raman_active": true, "kinetic_energy": "O 67%, B 33%"}, {"frequency_cm-1": 816, "symmetry": "A2", "relative_intensity": null, "raman_active": true, "kinetic_energy": "O 83%, B 17%", "motion": "stretches B–O"}, {"frequency_cm-1": 820, "symmetry": "B1 (∥ a)", "relative_intensity": 17, "raman_active": true, "kinetic_energy": "O 63%, B 37%", "motion": "stretches B–O"}, {"frequency_cm-1": 824, "symmetry": "A1 (∥ c)", "relative_intensity": 25, "raman_active": true, "kinetic_energy": "O 86%"}, {"frequency_cm-1": 833, "symmetry": "B2 (∥ b)", "relative_intensity": 20, "raman_active": true, "kinetic_energy": "O 79%, B 21%", "motion": "stretches B–O"}, {"frequency_cm-1": 893, "symmetry": "B1 (∥ a)", "relative_intensity": 41, "raman_active": true, "kinetic_energy": "O 62%, B 38%", "motion": "stretches B–O"}, {"frequency_cm-1": 895, "symmetry": "A1 (∥ c)", "relative_intensity": 3, "raman_active": true, "kinetic_energy": "O 54%, B 46%", "motion": "stretches B–O"}, {"frequency_cm-1": 904, "symmetry": "B2 (∥ b)", "relative_intensity": 45, "raman_active": true, "kinetic_energy": "O 69%, B 31%", "motion": "stretches B–O"}, {"frequency_cm-1": 913, "symmetry": "B1 (∥ a)", "relative_intensity": 0, "raman_active": true, "kinetic_energy": "B 69%, O 31%", "motion": "stretches B–O"}, {"frequency_cm-1": 928, "symmetry": "A2", "relative_intensity": null, "raman_active": true, "kinetic_energy": "B 63%, O 37%", "motion": "stretches B–O"}, {"frequency_cm-1": 943, "symmetry": "B2 (∥ b)", "relative_intensity": 6, "raman_active": true, "kinetic_energy": "B 67%, O 33%", "motion": "stretches B–O"}, {"frequency_cm-1": 972, "symmetry": "B2 (∥ b)", "relative_intensity": 31, "raman_active": true, "kinetic_energy": "B 88%", "motion": "stretches B–O"}, {"frequency_cm-1": 983, "symmetry": "B1 (∥ a)", "relative_intensity": 2, "raman_active": true, "kinetic_energy": "B 81%, O 19%", "motion": "stretches B–O"}, {"frequency_cm-1": 984, "symmetry": "A2", "relative_intensity": null, "raman_active": true, "kinetic_energy": "B 79%, O 21%", "motion": "stretches B–O"}, {"frequency_cm-1": 989, "symmetry": "A1 (∥ c)", "relative_intensity": 72, "raman_active": true, "kinetic_energy": "B 68%, O 32%", "motion": "stretches B–O"}, {"frequency_cm-1": 1021, "symmetry": "A1 (∥ c)", "relative_intensity": 0, "raman_active": true, "kinetic_energy": "B 86%", "motion": "stretches B–O"}, {"frequency_cm-1": 1029, "symmetry": "A2", "relative_intensity": null, "raman_active": true, "kinetic_energy": "B 53%, O 47%", "motion": "stretches B–O"}, {"frequency_cm-1": 1035, "symmetry": "B1 (∥ a)", "relative_intensity": 73, "raman_active": true, "kinetic_energy": "B 54%, O 46%", "motion": "stretches B–O"}, {"frequency_cm-1": 1047, "symmetry": "B2 (∥ b)", "relative_intensity": 59, "raman_active": true, "kinetic_energy": "B 55%, O 45%", "motion": "stretches B–O"}, {"frequency_cm-1": 1048, "symmetry": "B2 (∥ b)", "relative_intensity": 3, "raman_active": true, "kinetic_energy": "B 81%, O 19%", "motion": "stretches B–O"}, {"frequency_cm-1": 1054, "symmetry": "B1 (∥ a)", "relative_intensity": 100, "raman_active": true, "kinetic_energy": "O 53%, B 46%", "motion": "stretches B–O"}, {"frequency_cm-1": 1066, "symmetry": "A1 (∥ c)", "relative_intensity": 0, "raman_active": true, "kinetic_energy": "B 72%, O 28%", "motion": "stretches B–O"}, {"frequency_cm-1": 1080, "symmetry": "A2", "relative_intensity": null, "raman_active": true, "kinetic_energy": "O 55%, B 45%", "motion": "stretches B–O"}, {"frequency_cm-1": 1140, "symmetry": "A1 (∥ c)", "relative_intensity": 32, "raman_active": true, "kinetic_energy": "B 52%, O 48%", "motion": "stretches B–O"}, {"frequency_cm-1": 1167, "symmetry": "A2", "relative_intensity": null, "raman_active": true, "kinetic_energy": "B 53%, O 47%", "motion": "stretches B–O"}, {"frequency_cm-1": 1175, "symmetry": "B1 (∥ a)", "relative_intensity": 41, "raman_active": true, "kinetic_energy": "B 56%, O 44%", "motion": "stretches B–O"}, {"frequency_cm-1": 1309, "symmetry": "B2 (∥ b)", "relative_intensity": 0, "raman_active": true, "kinetic_energy": "B 67%, O 33%", "motion": "stretches B–O"}]}, "structure": {"cell": {"a": 10.678, "b": 4.39, "c": 4.193}, "sites": [["Hg", "2a", 0, 0.1805, 0], ["B", "4b", 0.1204, 0.6734, 0.4933], ["B", "4b", 0.249, 0.8258, 0.9717], ["O", "2a", 0, 0.7742, 0.3846], ["O", "4b", 0.1343, 0.7287, 0.8321], ["O", "4b", 0.1398, 0.3535, 0.4192], ["O", "4b", 0.2227, 0.8646, 0.3283]], "relaxed_in": "r²SCAN", "starting_structure": "a measured one from the Crystallography Open Database"}, "ground_state": {"method": "r²SCAN", "program": "dft", "energy_above_hull_meV_per_atom": 34, "magnetic_order": "none"}, "notes_on_the_results": {"notes": ["The second strongest line, at 773 cm⁻¹, is 97% as strong as the strongest, so a small error could make them change places.", "The Born charges, as means over directions and each element's atoms, are 2.94 for Hg, 2.57 for B and −1.89 for O. A line's dipole needn't follow from the mean Born charges, since their principal values run from 2.15 to 3.09 for B and from −2.71 to −1.18 for O.", "The remaining notes are on the crystal's structure and ground state.", "The crystal lies 34 meV per atom above another structure of this formula, one from the Materials Project in space group Pbca."]}, "run_times": {"this_property": ["r²SCAN DFPT Γ-point phonons, permittivity and Born charges with their ground state (24 atoms, 80 k-points, further k-points of its own for the field's response): 72 s on 16 vCPUs (AMD EPYC)."]}}